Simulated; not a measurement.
{"step": "cyclo[C(CHCH3)CHCHCHCHCH]* + O* → cyclo[C(CHCH2)CHCHCHCHCH]* + OH*", "face": "Mo(110)", "about": "Part of a network of reactions for the thermal atomic layer deposition of Mo on itself. The slab was cut from the crystal at rev-vdW-DF2's lattice (a = 3.149 Å), and is 6.7 Å thick, with its lowest 50% of atoms held. In rev-vdW-DF2's tests of this slab with Cl, CO and an adatom, a finer k-mesh than the energies' moved an energy of adsorption by up to 0.03 eV (1.5%), a wider cell (where the site was the same) by 0.02 eV (0.8%), and more held layers by 0.02 eV (0.9%), where the percentages are of those energies' mean size. ", "method": "Plane-wave PAW DFT in our DFT code. rev-vdW-DF2 made the structures and vibrations, from starts that learned potentials proposed, and r²SCAN+rVV10, optB88-vdW and RPBE are single points on those structures. optB88-vdW is close kin to rev-vdW-DF2, so their agreement shows little, and RPBE has no dispersion, so it binds large fragments too weakly. A star marks what is adsorbed. Each fragment is alone in its cell on a clean face, where a film that grows is crowded and rough. Energies are electronic, with no zero-point energy unless they say so. The slab is Mo64, with its lowest 32 atoms held, in a cell of 1.12 nm² by 25 Å, with a dipole correction. Its k-mesh is 2×2 shifted for structures and 3×3 for energies, which are extrapolated from a Gaussian smearing of 0.2 eV. Each energy had a search for lower electronic states. rev-vdW-DF2's also tested for a magnet, and the other methods have spin only where it found one. Wavenumbers are with the slab held still, so by the reduced mass the stretch of a bond to one of its atoms is too low, by up to about half where that atom is much the lighter. Reactants and products are each at their lowest found, and apart, from runs that aren't among those timed here. Atoms count as bonded within 1.22 times the sum of their covalent radii plus 0.1 Å, and hollows of different stacking aren't told apart.", "search": "The learned potential PET-MAD began 18 scans and 40 guesses with the bonds half made, and refined the lowest, which it also tried at 24 other places. Another learned potential climbed from 32 copies of the lowest tops. DFT tried 4 of the lowest paths, and a lower one may exist. Moves between sites and conformers are taken to be faster than the step. One calculator jumped between all these structures, which is the likely cause of any warning on its trajectory's energy.", "known_errors": ["Against 15 barriers of small molecules on Ru, Rh, Ir and NiAl, derived from measurements (three are those of functionals that match molecular beams, one of them RPBE), the mean absolute error was 0.41 eV (46% of the mean size) in rev-vdW-DF2, 0.50 (55%) in r²SCAN+rVV10, 0.35 (39%) in optB88-vdW and 0.16 (18%) in RPBE. On average rev-vdW-DF2 put the 7 from the gas 0.56 eV (77%) too low, the 5 splittings on the surface 0.29 eV (31%) too low and the 3 recombinations 0.28 eV (22%) too high. In rev-vdW-DF2, 29 differences between them of over 0.2 eV (0.87 on average) were 58% off, and 86% had the right sign. So rev-vdW-DF2 missed our pass mark (0.2 eV and 25%, with differences under 50% off and 85% right in sign). RPBE met it. Trends between faces are barely tested. No measured case had a halogen, a precursor or a large ligand, or was on Mo or a silicide.", "A random 162 steps were searched again on PET-MAD alone, about three times as hard and from another seed. In rev-vdW-DF2 its top was over 0.1 eV lower (about 14% of a typical barrier) in 24, and that much higher in 11. Only 10 of the lower ones were converged saddles that lead to the products, and those were at most 0.5 eV lower.", "As a test of the program alone, VASP made r²SCAN+rVV10 single points on the same structures for 1099 steps of smaller fragments without spin. Its barriers differed from our DFT code's by a mean 0.004 eV (0.6% of their mean size), and by at most 0.03."], "outcome": "The top is a saddle that was converged on DFT's forces, with a negative curvature along its mode. DFT relaxations from its two sides gave the structures before and after it. Those could stop at 0.05 eV/Å, so either may be a shelf and no true minimum.", "top_above_the_reactants_eV": {"rev-vdW-DF2": 1.13, "r²SCAN+rVV10": 1.17, "optB88-vdW": 1.19, "RPBE": 1.2, "range": "0.07 eV, 6% of their mean size (0.06 eV without RPBE)"}, "reaction_energy_eV": {"rev-vdW-DF2": 0.42, "r²SCAN+rVV10": 0.41, "optB88-vdW": 0.46, "RPBE": 0.51, "range": "0.10 eV, 22% of their mean size (0.05 eV without RPBE)", "signs": "agree"}, "rates": {"about": "By transition-state theory, at kT/h over the highest in free energy of the top and the two sides, with no tunnelling, diffusion or count of equivalent paths. Where two fragments meet, a constant is per site, and is to be multiplied by both coverages. The adsorbate's atoms vibrate harmonically on a rigid slab, with imaginary modes and those under 50 cm⁻¹ raised to that, which understates the entropy of what is loosely bound.", "°C": [200, 300, 400], "forward": {"rev-vdW-DF2_zero_point_change_to_the_top_eV": -0.14, "rev-vdW-DF2_prefactor_over_the_top_at_300_°C_per_s": "5.3e+12", "log10_rate_constant_per_s": {"rev-vdW-DF2": [2.2, 4.1, 5.4], "r²SCAN+rVV10": [1.7, 3.7, 5.1], "optB88-vdW": [1.5, 3.5, 5.0], "RPBE": [1.4, 3.4, 4.8], "range": [0.8, 0.7, 0.6], "range_without_RPBE": [0.7, 0.6, 0.4]}}, "backward": {"rev-vdW-DF2_zero_point_change_to_the_top_eV": -0.13, "rev-vdW-DF2_prefactor_over_the_top_at_300_°C_per_s": "8.9e+12", "log10_rate_constant_per_s": {"rev-vdW-DF2": [6.8, 7.9, 8.7], "r²SCAN+rVV10": [6.3, 7.5, 8.3], "optB88-vdW": [6.5, 7.7, 8.5], "RPBE": [6.9, 8.0, 8.8], "range": [0.6, 0.5, 0.5], "range_without_RPBE": [0.5, 0.4, 0.4]}}}, "in_rev-vdW-DF2": {"apart": {"cyclo[C(CHCH3)CHCHCHCHCH]*": "H to 1 Mo; C to 2 Mo (×3); C to 1 Mo (×4)", "O*": "O to 3 Mo", "cyclo[C(CHCH2)CHCHCHCHCH]*": "C to 3 Mo; C to 1 Mo (×5); C to 2 Mo (×2)", "OH*": "O to 3 Mo"}, "along_the_path": {"before": {"eV_against_the_top_on_the_structures_mesh": -1.15, "parting_C1–H3_Å": 1.14, "forming_H3–O18_Å": 2.23, "bonded": "C to 1 Mo (×4); H to 1 Mo; C to 2 Mo (×4); O to 3 Mo"}, "top": {"eV_against_the_top_on_the_structures_mesh": 0.0, "parting_C1–H3_Å": 1.61, "forming_H3–O18_Å": 1.2, "bonded": "C to 1 Mo (×5); C to 2 Mo (×2); C to 3 Mo; O to 3 Mo"}, "after": {"eV_against_the_top_on_the_structures_mesh": -0.43, "parting_C1–H3_Å": 2.9, "forming_H3–O18_Å": 0.97, "bonded": "C to 1 Mo (×4); C to 2 Mo (×3); C to 3 Mo; O to 3 Mo"}}, "at_the_top": {"bonds_to_the_slab_Å": {"C1–Mo(s)": [2.34], "C5–Mo(s)": [2.39, 2.49], "C7–Mo(s)": [2.17], "C8–Mo(s)": [2.45], "C10–Mo(s)": [2.23], "C12–Mo(s)": [2.59, 2.64], "C14–Mo(s)": [2.23], "C16–Mo(s)": [2.48, 2.56, 2.67], "O18–Mo(s)": [2.15, 2.18, 2.19]}, "own_bonds_Å": {"C1–C5": 1.49, "C5–C7": 1.47, "C7–C8": 1.44, "C8–C10": 1.46, "C10–C12": 1.45, "C12–C14": 1.43, "C7–C16": 1.47, "C14–C16": 1.46, "H3–O18": 1.2}, "bader_charge_e": -2.15, "bader_charges_e": {"C1": -0.31, "C5": -0.23, "C7": -0.14, "C8": -0.18, "C10": -0.19, "C12": -0.15, "C14": -0.18, "C16": -0.26, "O18": -1.16}, "work_function_eV": {"clean": 4.84, "with_it": 4.04}, "d_band_centre_of_the_bonded_atoms_when_clean_eV": -0.21, "largest_move_of_a_slab_atom_Å": 0.13, "wavenumbers_cm-1": "1224i 93 135 152 236 244 275 278 293 299 318 414 438 459 472 515 537 555 614 645 670 691 727 800 828 848 882 894 908 949 958 982 1025 1066 1104 1127 1159 1199 1243 1293 1310 1331 1353 1368 1399 1402 2790 2946 2954 2974 3016 3054 3064 3073", "structure_Å": "C1 0.00 0.00 2.40; H2 -0.66 -0.60 3.03; H3 -1.30 0.60 1.64; H4 0.16 0.99 2.84; C5 1.27 -0.73 2.12; H6 1.26 -1.78 2.44; C7 2.61 -0.14 2.23; C8 3.76 -1.00 2.21; H9 3.63 -2.04 2.52; C10 5.12 -0.45 2.31; H11 5.88 -1.05 2.81; C12 5.27 0.99 2.32; H13 6.23 1.39 2.68; C14 4.14 1.87 2.29; H15 4.20 2.84 2.77; C16 2.84 1.29 1.99; H17 1.97 1.96 2.22; O18 -2.30 1.19 1.38; Mo(s) 0.03 -0.42 0.10; Mo(s) 2.68 -0.42 0.09; Mo(s) 5.45 -0.44 0.11; Mo(s) 4.53 2.12 0.11; Mo(s) 1.72 2.24 -0.01; Mo(s) -2.73 -0.43 0.03; Mo(s) -3.68 2.22 0.05; Mo(s) -0.91 2.22 0.03"}}, "run_times": ["a search for a fragment's poses with the learned potential PET-MAD (81 atoms): 196 s on 16 vCPUs (AMD EPYC).", "a search for a step's saddles with the learned potential PET-MAD (82 atoms): 685 s on 16 vCPUs (AMD EPYC).", "rev-vdW-DF2 search for a saddle and its ends in our DFT code, with the learned potential PET-MAD choosing the steps, 2 runs (82 atoms): 611 to 1,068 s each on 16 vCPUs (AMD EPYC).", "rev-vdW-DF2 relaxation of a slab in our DFT code (64 atoms): 29 s on 16 vCPUs (AMD EPYC).", "rev-vdW-DF2 single point on a slab in our DFT code, with a search for lower electronic states, 3 runs (64 to 82 atoms): 20 to 281 s each on 16 vCPUs (AMD EPYC).", "r²SCAN+rVV10 single point on a slab in our DFT code, with a search for lower electronic states, 2 runs (64 to 82 atoms): 166 to 269 s each on 16 vCPUs (AMD EPYC).", "optB88-vdW single point on a slab in our DFT code, with a search for lower electronic states, 2 runs (64 to 82 atoms): 41 to 82 s each on 16 vCPUs (AMD EPYC).", "RPBE single point on a slab in our DFT code, with a search for lower electronic states, 2 runs (64 to 82 atoms): 45 to 63 s each on 16 vCPUs (AMD EPYC).", "searches for saddles and their ends with a learned potential, and not DFT (82 atoms): 11 s on one shared H100.", "rev-vdW-DF2 force constants of an adsorbate by finite differences in our DFT code, 3 runs (82 atoms): 653 to 947 s each on 16 vCPUs (AMD EPYC)."]}